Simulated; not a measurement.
{"formula": "Zn5Se4S", "space_group": "R3m", "property": "second-order optical susceptibility", "method": {"name": "r²SCAN perturbation theory to third order, for the electrons at low frequency with the ions held", "program": "The DFT code, with our own scripts for the figures over directions", "known_error": "In our tests on 17 crystals with gaps over 1.5 eV in r²SCAN, a main entry was typically 15% from the one measured with infrared light and at worst 3 times it, in NaNO₂, and small entries were far rougher."}, "notes": ["The response has local fields but no excitons, and keeps r²SCAN's own gap, which is about 1.9 eV on its k-mesh, though a mesh can miss the band edges.", "d is half of χ⁽²⁾, in Voigt's notation with x along a and z along c. Symmetry, and Kleinman's at low frequency, gives the entries that aren't listed, and all change sign in the inverted crystal.", "A powder's d is Kurtz and Perry's root mean square over orientations, which ignores phase matching. The largest d is a size, without its sign.", "Miller's ratio is the powder's d over the cube of the mean linear susceptibility.", "The remaining notes are on the crystal's structure and ground state.", "The gap in r²SCAN is typically 20 to 30% too narrow, by our tests."], "structure": {"cell": {"a": 3.967, "c": 48.6}, "sites": [["Zn", "3a", 0, 0, 0], ["Zn", "3a", 0, 0, 0.1978], ["Zn", "3a", 0, 0, 0.3956], ["Zn", "3a", 0, 0, 0.5988], ["Zn", "3a", 0, 0, 0.7968], ["Se", "3a", 0, 0, 0.1474], ["Se", "3a", 0, 0, 0.5484], ["Se", "3a", 0, 0, 0.7464], ["Se", "3a", 0, 0, 0.9495], ["S", "3a", 0, 0, 0.3476]], "relaxed_in": "r²SCAN", "starting_structure": "a calculated one from the Materials Project"}, "values": {"powder_d_pm_per_V": 16.5, "largest_d_with_pump_and_harmonic_polarised_alike_pm_per_V": 23.4, "light_polarised_for_that_d": "along c", "d_pm_per_V": {"d33": -23.4, "d22": 16.0, "d31": 11.0}, "refractive_indices_for_light_polarised": {"across c": 2.494, "along c": 2.489}, "miller_ratio_pm_per_V": 0.117}, "ground_state": {"method": "r²SCAN", "program": "dft", "energy_above_hull_meV_per_atom": 8, "magnetic_order": "none"}, "run_times": {"this_property": ["r²SCAN DFPT Raman tensors and χ⁽²⁾ with their ground state (10 atoms, 49 k-points, 392-point k-mesh for the density and further k-points of its own for the field's response): 13 min on 16 vCPUs (AMD EPYC)."]}}